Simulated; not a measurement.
{"formula": "In3AlSb4", "space_group": "P-43m", "property": "point defect", "of": {"defect": "interstitial H"}, "method": {"name": "r²SCAN+rVV10 supercell at one k-point, searched from several starting structures in PBEsol, corrected for its size, and set against HSE06's band edges", "program": "VASP 6.6.1, with our DFT code for the band edges and the permittivity, and pydefect 0.10.1 for the correction", "known_error": "Hydrogen's levels were 0.07 eV from measured ones on average in eight semiconductors; formation energies were 0.5 eV off for Schottky and Frenkel pairs, nearly all in halides, and a like calculation of neutral oxygen vacancies was 0.8 eV off."}, "notes": ["Charges from +1 to −1 were calculated, in a supercell of 48 atoms whose images lie 11.1 Å apart. There, at one mean-value k-point, away from Γ, VASP relaxed eleven defect structures with PBEsol, and then, with r²SCAN+rVV10, the best at each charge that the defect held. A relaxation stops, often at its first step in the second functional, once it is predicted to gain under 4 meV more in the first or 8 meV in the second, and that gain is counted. One that runs out of steps may have up to 50 meV left. The size correction (after Kumagai and Oba) uses a static permittivity of 15.2.", "H₂ is taken as no richer than at 1000 K and 1 bar, and all else is at 0 K.", "Only its likeliest places were calculated, so a lower one may have been missed. Only the nearest neighbours are listed, so longer bonds may be left out.", "The remaining notes are on the crystal's structure and ground state.", "Without spin–orbit coupling, a narrow gap in r²SCAN+rVV10 of a compound of Sb, Te, Hg or Tl can be too wide as well as too narrow.", "With spin–orbit coupling a gap in r²SCAN+rVV10 is usually too narrow, so it needn't be nearer the real one than the gap without."], "values": {"host_band_gap_eV": 0.84, "stable_charges": [1, -1], "transition_levels": [{"charges": "+1/-1", "above_valence_band_eV": 0.41, "below_conduction_band_eV": 0.43}], "formation_energy_with_fermi_level_at_valence_band_top_eV": {"+1": 1.45, "-1": 2.27}, "formation_energy_with_fermi_level_in_mid_gap_eV": 1.85, "growth_for_these_energies": {"favours_the_defect": "most", "chemical_potentials_from_elements_at_0_K_eV": {"H": -0.71}, "in_equilibrium_with": ["H₂ gas at 1000 K and 1 bar"]}}, "structure": {"cell": {"a": 6.427}, "sites": [["In", "3c", 0, 0.5, 0.5], ["Al", "1a", 0, 0, 0], ["Sb", "4e", 0.2415, 0.2415, 0.2415]], "relaxed_in": "r²SCAN+rVV10", "starting_structure": "an ordered model of a disordered alloy, made by putting other elements into a structure from the Materials Project or the Crystallography Open Database and relaxing it with the learned potential PET-OMat"}, "ground_state": {"method": "r²SCAN+rVV10", "program": "our DFT code", "energy_above_hull_meV_per_atom": 6, "magnetic_order": "none"}, "notes_on_the_results": {"notes": ["Aligned by the mean electrostatic potential, HSE06's valence-band top lies 0.14 eV below r²SCAN+rVV10's, and its conduction-band bottom 0.10 eV above r²SCAN+rVV10's, whose gap is 0.59 eV with the supercell's settings. These values leave out spin–orbit coupling, which narrows the ground state's gap by 0.21 eV. Unless it is said below, a deep level stays put while those edges move, so its depth changes by that edge's shift.", "The level (+1/−1) takes more than one electron at once (negative U), and there the charge 0 lies 0.39 eV higher by a hydrogen-like estimate.", "At a charge of +1, it has 1 Sb at 1.75 Å and 1 Al at 1.80 Å. At a charge of −1, it has 1 Al at 1.62 Å, and one Al atom has moved 0.9 Å towards it.", "The remaining notes are on the crystal's structure and ground state.", "Another structure of this formula, one built by analogy with a form of In₃GaSb₄, in space group I-42m, lies 5 meV per atom below the crystal."]}, "run_times": {"this_property": ["Our DFT code, r²SCAN single point, 2 runs (8 atoms): 11 s (32 k-points) and 18 s (128 k-points) on 4 vCPUs (Intel Xeon).", "Our DFT code, r²SCAN single point with band energies, 3 runs (8 atoms, 5×5×5 k-mesh): from 14 s (bands at 4 k-points) to 20 s (bands at 36 k-points) on 4 vCPUs (Intel Xeon), summing to 49 s.", "Our DFT code, HSE06 single point with band energies (8 atoms, 54 k-points, bands at 2 k-points): 29 s on 16 vCPUs (AMD EPYC).", "Our DFT code, r²SCAN DFPT Γ-point phonons, permittivity and Born charges with their ground state (8 atoms, 128 k-points, 128-point k-mesh for the density and further k-points of its own for the field's response): 39 s on 16 vCPUs (AMD EPYC).", "pydefect, finite-size charge corrections, 11 runs: 2 to 3 s each on 4 vCPUs (Intel Xeon), summing to 27 s.", "Its runs, timed or not, include those on the perfect crystal, and any on an element, but not those behind its hull of competing phases."]}}